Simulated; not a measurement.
{"step": "SiH4* → SiH3* + H*", "covered_by": "F*, 25 in the cell, or 16.3 a nm²", "face": "NbSi₂(10-12)", "about": "Part of a network of reactions for the thermal atomic layer deposition of NbSi2 on itself. The slab was cut from the crystal at rev-vdW-DF2's lattice (a = 4.810, c = 6.607 Å), and is 7.6 Å thick, with its lowest 52% of atoms held and Si outermost. In rev-vdW-DF2 it had the lowest surface energy, by only 1 to 3%, of 24 endings of 6 low-index faces that aren't polar, each in its smallest cell, at chemical potentials midway between those of the film's equilibria with its two neighbouring solids. In rev-vdW-DF2's tests of this slab with Cl, CO and an adatom, a finer k-mesh than the energies' moved an energy of adsorption by up to 0.006 eV (0.5%), a wider cell (where the site was the same) by 0.01 eV (1.0%), and more held layers by 0.03 eV (2.5%), where the percentages are of those energies' mean size.", "method": "Plane-wave PAW DFT in our DFT code. rev-vdW-DF2 made the structures and vibrations, from starts that learned potentials proposed, and r²SCAN+rVV10, optB88-vdW and RPBE are single points on those structures. optB88-vdW is close kin to rev-vdW-DF2, so their agreement shows little. RPBE has no dispersion, so it binds large fragments too weakly, to the slab and to each other. A star marks what is adsorbed. Energies are electronic, with no zero-point energy unless they say so. PET-MAD ran with D3 dispersion. The slab is Nb27Si60, with its lowest 45 atoms held, in a cell of 1.53 nm² by 25 Å, with a dipole correction. Its k-mesh is 2×2 shifted for structures and 3×3 shifted for energies, which are extrapolated from a Gaussian smearing of 0.2 eV. Each energy had a search for lower electronic states. rev-vdW-DF2's also tested for a magnet, and the other methods have spin only where it found one. In a bond or a structure the slab's atoms are marked (s) and the layer's (l), and z is from the slab's highest atom under the layer alone. Atoms count as bonded within 1.22 times the sum of their covalent radii plus 0.1 Å, and hollows of different stacking aren't told apart. Wavenumbers are with the slab held still, so by the reduced mass the stretch of a bond to one of its atoms is too low, by up to about half where that atom is much the lighter. The layer is held still too, so the stretch of a heavy atom's bond to one of its light atoms can be several times too low. The layer's copies are spectators, and whatever the equation names is added to them. Every structure has that same count, which stay whole on the slab but are arranged anew, and its energy is taken against the layer alone, as its own search arranged it, which needn't be the lowest way. What is added can squeeze the spectators into the rest of a small cell, which can cost more than on a wide face at this coverage. Only a metal atom that is added, bare or in a complex, may bond to spectators, and not if one of its ligands is their like. Any other bond to one counts as another species, and so as another step. Whether such a layer would form, or last at a process's temperature, isn't tested here. Each reactant and product is at its lowest found, in a cell of its own with the whole layer. But SiH4* was sought by landing the free molecule, so a lower form may lie behind a barrier. A path may pass through such a form, and the values still count from the given one.", "the_layer_alone_in_rev-vdW-DF2": {"copies_by_their_bonds": {"F to 1 Si": 13, "F to 1 Nb and 1 Si": 10, "F to 2 Nb and 1 Si": 2}, "copies_under_a_slab_atom": 3, "it_rebuilds_the_face": "It moves atoms of the slab by up to about 1.6 Å."}, "search": "The learned potential PET-MAD began 18 scans and 40 guesses with the bonds half made, tried tops in 64 further arrangements of the spectators, and refined the lowest. DFT tried 2 of its lowest paths, and a lower one may exist. Moves between sites, of the spectators too, are taken to be faster than the step.", "known_errors": ["Against 15 barriers of small molecules on Ru, Rh, Ir and NiAl, derived from measurements (three are those of functionals that match molecular beams, one of them RPBE), the mean absolute error was 0.41 eV (46% of the mean size) in rev-vdW-DF2, 0.50 (55%) in r²SCAN+rVV10, 0.35 (39%) in optB88-vdW and 0.16 (18%) in RPBE. On average rev-vdW-DF2 put the 7 from the gas 0.56 eV (77%) too low, the 5 splittings on the surface 0.29 eV (31%) too low and the 3 recombinations 0.28 eV (22%) too high. In rev-vdW-DF2, 29 differences between them of over 0.2 eV (0.87 on average) were 58% off, and 86% had the right sign. So rev-vdW-DF2 missed our pass mark (0.2 eV and 25%, with differences under 50% off and 85% right in sign). RPBE met it. Trends between faces are barely tested. No measured case had a halogen, a precursor or a large ligand, or was on Mo or a silicide.", "That check is of clean faces. Among spectators only two values were checked, water's binding among O on Ru and CO's barrier to burning among O on Rh (with 0.44 of a layer, against the measured 0.5), and the mean absolute error was 0.18 eV (20% of the mean size) in rev-vdW-DF2, 0.33 (37%) in r²SCAN+rVV10, 0.18 (21%) in optB88-vdW and 0.27 (30%) in RPBE. These are too few for a pass.", "A lower arrangement may exist. A fragment that is no step's reactant has seldom had such a start.", "Of 161 random states and tops on covered faces, a search twice as long from another seed found one lower by over 0.1 eV for 29 (18%), by 1.12 eV at most, and only a higher one for 25. It found one for 1 of the 2 that had none.", "In 14 random cases with no spin in the narrower cells, VASP's r²SCAN+rVV10 gave the saddles' heights over their two ends within 0.008 eV of this program's on average (1.0% of their mean size), and 0.04 eV at worst."], "outcome": "The top is a saddle that was converged on DFT's forces, with a negative curvature along its mode. DFT relaxations from its two sides gave the structures before and after it. Those could stop at 0.05 eV/Å, so either may be a shelf and no true minimum.", "top_above_the_reactants_eV": {"covered": {"rev-vdW-DF2": 1.58, "r²SCAN+rVV10": 1.58, "optB88-vdW": 1.68, "RPBE": 2.17, "range": "0.59 eV, 34% of their mean size (0.10 eV without RPBE)"}, "clean": {"rev-vdW-DF2": 0.03, "r²SCAN+rVV10": 0.04, "optB88-vdW": 0.05, "RPBE": 0.04}}, "top_above_the_free_molecule_eV": {"covered": {"rev-vdW-DF2": 1.36, "r²SCAN+rVV10": 1.34, "optB88-vdW": 1.36, "RPBE": 2.29, "range": "0.95 eV, 60% of their mean size (0.02 eV without RPBE)", "signs": "agree"}, "clean": {"rev-vdW-DF2": -0.82, "r²SCAN+rVV10": -0.87, "optB88-vdW": -0.64, "RPBE": -0.18}}, "top_above_the_products_eV": {"covered": {"r²SCAN+rVV10": 1.03, "optB88-vdW": 1.01, "RPBE": 0.95}, "clean": {"rev-vdW-DF2": 0.54, "r²SCAN+rVV10": 0.65, "optB88-vdW": 0.64, "RPBE": 0.54}}, "reaction_energy_eV": {"covered": {"r²SCAN+rVV10": 0.55, "optB88-vdW": 0.66, "RPBE": 1.22, "signs": "agree"}, "clean": {"rev-vdW-DF2": -0.51, "r²SCAN+rVV10": -0.61, "optB88-vdW": -0.59, "RPBE": -0.5}}, "rise_of_the_top_from_the_clean_face_eV": {"rev-vdW-DF2": 2.19, "r²SCAN+rVV10": 2.21, "optB88-vdW": 2.0, "RPBE": 2.47, "range": "0.47 eV, 21% of their mean size (0.21 eV without RPBE)", "signs": "agree"}, "rates": {"about": "By transition-state theory, at kT/h over the highest in free energy of the top and the two sides, with no tunnelling, diffusion or count of equivalent paths. Where two fragments meet, a constant is per site, and is to be multiplied by both coverages. The adsorbate's atoms vibrate harmonically on a rigid slab, with imaginary modes and those under 50 cm⁻¹ raised to that, which understates the entropy of what is loosely bound. They leave out the layer's own vibrations and the entropy of its arrangements.", "°C": [200, 300, 400], "forward": {"rev-vdW-DF2_zero_point_change_to_the_top_eV": -0.04, "rev-vdW-DF2_prefactor_over_the_top_at_300_°C_per_s": "9.1e+10", "log10_rate_constant_per_s": {"rev-vdW-DF2": [-5.4, -2.6, -0.6], "r²SCAN+rVV10": [-5.4, -2.6, -0.6], "optB88-vdW": [-6.5, -3.4, -1.3], "RPBE": [-11.7, -7.7, -5.0], "range": [6.3, 5.1, 4.4], "range_without_RPBE": [1.1, 0.8, 0.7]}}, "backward": {"rev-vdW-DF2_zero_point_change_to_the_top_eV": -0.05, "rev-vdW-DF2_prefactor_over_the_top_at_300_°C_per_s": "1.2e+13", "log10_rate_constant_per_s": {"rev-vdW-DF2": [2.9, 4.8, 6.0], "r²SCAN+rVV10": [2.6, 4.5, 5.8], "optB88-vdW": [2.8, 4.6, 5.9], "RPBE": [3.4, 5.2, 6.4], "range": [0.8, 0.7, 0.6], "range_without_RPBE": [0.3, 0.3, 0.2]}}, "from_the_gas": {"about": "Of an ideal gas that is trapped at every collision, and then either leaves or takes this step, on 15 sites a nm². It assumes a free way to where the path begins, which may be a ready hole in the layer, so the real chance may be orders of magnitude lower.", "collisions_per_site_and_s_at_10_Pa": [14000.0, 13000.0, 12000.0], "log10_chance_per_collision_if_the_way_in_is_free": {"rev-vdW-DF2": [-17.4, -14.8, -12.9], "r²SCAN+rVV10": [-17.1, -14.5, -12.7], "optB88-vdW": [-17.4, -14.8, -12.9], "RPBE": [-27.3, -22.9, -19.8], "range": [10.2, 8.4, 7.1], "range_without_RPBE": [0.3, 0.3, 0.2]}}}, "in_rev-vdW-DF2": {"apart": {"SiH4*": "it lies clear of the slab", "H*": "H to 2 Nb", "SiH3*": "Si to 1 Si"}, "along_the_path": {"before": {"eV_against_the_top_on_the_structures_mesh": -0.72, "parting_Si1–H3_Å": 1.53, "bonded": "no bond to the slab"}, "top": {"eV_against_the_top_on_the_structures_mesh": 0.0, "parting_Si1–H3_Å": 1.95, "bonded": "Si to 1 Si; H to 1 Si"}, "after": {"eV_against_the_top_on_the_structures_mesh": -0.46, "parting_Si1–H3_Å": 2.85, "bonded": "Si to 1 Si; H to 2 Si"}}, "at_the_top": {"bonds_to_the_slab_Å": {"Si1–Si(s)": [2.52], "H3–Si(s)": [1.61]}, "own_bonds_Å": {"Si1–H2": 1.49, "Si1–H4": 1.48, "Si1–H5": 1.48}, "bader_charge_e": -0.02, "bader_charges_e": {"Si1": 2.31, "H2": -0.59, "H3": -0.54, "H4": -0.61, "H5": -0.59}, "work_function_eV": {"the_layer_alone": 6.32, "with_it": 6.01}, "wavenumbers_cm-1": "770i 98 124 225 274 482 547 617 799 889 931 1617 2184 2221 2236", "to_the_nearest_spectators_Å": ["H3–F(l) 1.98", "H4–F(l) 2.51", "H2–F(l) 2.58"], "structure_Å": "Si1 0.00 0.00 1.28; H2 1.27 0.76 1.45; H3 -0.45 -1.20 -0.18; H4 -1.23 0.79 1.56; H5 0.00 -1.28 2.02; Si(s) -0.04 -0.05 -1.24; F(l) -1.80 -2.46 0.52; F(l) -2.83 1.54 -0.22; F(l) 1.69 3.26 0.95"}}, "notes": ["SiH4* is bound differently on the clean face (Si to 2 Nb and 1 Si; H to 1 Nb (×2)), so the two faces' values are of unlike states.", "In RPBE the reactant lies above the free molecule at this structure, so barriers and rates from that state mean little there."], "doubts": ["Some of these results are doubtful; see the notes after them."], "notes_on_the_results": {"doubts": ["SiH4*, with the layer, moves an atom of the slab by about 1.56 Å, so it doesn't simply lie on the face as that was cut.", "On PET-MAD 22 of 112 starts of SiH4* broke up, so it may split where it reaches the slab, as most of those starts put it in a ready hole in the layer. Its state is only the lowest that stayed whole.", "In rev-vdW-DF2 1 of 2 starts of SiH4* on the clean face didn't stay as they were. The lowest of those became SiH3* + H*, 0.02 eV below the given state, which may be short-lived.", "H*, with the layer, moves an atom of the slab by about 1.56 Å, so it doesn't simply lie on the face as that was cut.", "In rev-vdW-DF2 1 of 6 starts of H* didn't stay as they were. The lowest of those moved an atom of the surface by 2.3 Å, 0.95 eV below the given state, which may be short-lived.", "SiH3*, with the layer, moves an atom of the slab by about 1.47 Å, so it doesn't simply lie on the face as that was cut.", "The top, with the layer, moves an atom of the slab by about 1.5 Å, so it doesn't simply lie on the face as that was cut."]}, "run_times": ["a search for a fragment's layers with the learned potential PET-MAD (123 atoms): 4,929 s on 16 vCPUs (AMD EPYC).", "anneals by molecular dynamics, and relaxations with a learned potential, and not DFT (112 atoms): 161 s on one shared H100.", "relaxations with a learned potential, and not DFT (112 atoms): 2 s on one shared H100.", "rev-vdW-DF2 relaxation of a slab in our DFT code, 5 runs (112 atoms): 68 to 85 s each on 16 vCPUs (AMD EPYC).", "rev-vdW-DF2 single point on a slab in our DFT code, with a search for lower electronic states, 4 runs (112 to 117 atoms): 32 to 588 s each on 16 vCPUs (AMD EPYC, Intel Xeon).", "a search for a fragment's poses with the learned potential PET-MAD (92 atoms): 183 s on 16 vCPUs (AMD EPYC).", "a search for a step's saddles with the learned potential PET-MAD, 2 runs (92 to 117 atoms): 335 to 1,437 s each on 16 vCPUs (AMD EPYC).", "a search for a fragment's poses among spectators with the learned potential PET-MAD (117 atoms): 1,260 s on 16 vCPUs (AMD EPYC).", "rev-vdW-DF2 search for a saddle and its ends in our DFT code, with the learned potential PET-MAD choosing the steps (117 atoms): 650 s on 16 vCPUs (AMD EPYC).", "r²SCAN+rVV10 single point on a slab in our DFT code, with a search for lower electronic states, 2 runs (112 to 117 atoms): 146 to 208 s each on 16 vCPUs (AMD EPYC).", "optB88-vdW single point on a slab in our DFT code, with a search for lower electronic states, 2 runs (112 to 117 atoms): 55 to 81 s each on 16 vCPUs (AMD EPYC, Intel Xeon).", "RPBE single point on a slab in our DFT code, with a search for lower electronic states, 2 runs (112 to 117 atoms): 76 to 77 s each on 16 vCPUs (Intel Xeon).", "rev-vdW-DF2 force constants of an adsorbate by finite differences in our DFT code (117 atoms): 400 s on 16 vCPUs (AMD EPYC)."]}